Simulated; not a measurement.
{"formula": "LiGe2VO6", "space_group": "P2_1/c", "property": "effective masses", "method": {"name": "r²SCAN+U without spin–orbit coupling or phonons, as the bare bands' conductivity masses, averaged over each edge's carriers at 300 K", "program": "The DFT code and BoltzTraP2 26.3.1"}, "notes": ["A carrier's mass is the harmonic mean over directions.", "The distance to the next band is the least at one k-point, among the states within 0.1 eV of the edge.", "The moments are held in their order, which a real crystal may have lost at 300 K. Another order, even of nearly the same energy, can halve or double a heavy mass.", "Values are capped at 50 mₑ. A heavier mass is only rough, and the interpolation's noise can make it far too light.", "These masses can depend strongly on the U, and with the same U two codes differed by a quarter in one of our tests. Real carriers in such a crystal may hop as small polarons, which are left out.", "Coordinates of k are in the reciprocal axes of the conventional cell.", "The remaining notes are on the crystal's structure and ground state.", "In our tests on oxides, the gap in r²SCAN with a U missed measured ones by 0.5 eV on average, and was about as often too wide as too narrow.", "r²SCAN+U can choose the wrong magnetic order, or give one to a crystal that really has none."], "caution": "Some of these results are doubtful; see the notes after them.", "values": {"electron_mass_mₑ": 26, "electron_masses_by_direction_mₑ": {"along b": 16, "at 2° from [10−1]": 26, "at 22° from the normal to the ab plane": "over 50"}, "electron_density_of_states_mass_mₑ": 12, "effective_density_of_conduction_states_at_300_K_per_cm3": 1.1e+21, "conduction_bottom_at": "Γ", "distance_to_the_next_conduction_band_of_its_spin_eV": 0.0, "hole_mass_mₑ": 29, "hole_masses_by_direction_mₑ": {"along c": 11, "along b": "over 50", "normal to the bc plane": "over 50"}, "hole_density_of_states_mass_mₑ": 18, "effective_density_of_valence_states_at_300_K_per_cm3": 1.9e+21, "valence_top_at": "zone-boundary point k = (0.5, 0, 0)", "distance_to_the_next_valence_band_of_its_spin_eV": 0.0}, "structure": {"cell": {"a": 9.865, "b": 8.745, "c": 5.391, "beta": 108.09}, "sites": [["Li", "4e", 0.2446, 0.0103, 0.2857], ["Ge", "4e", 0.0534, 0.1594, 0.7339], ["Ge", "4e", 0.4537, 0.1569, 0.7129], ["V", "4e", 0.2482, 0.6572, 0.2899], ["O", "4e", 0.1114, 0.1873, 0.4575], ["O", "4e", 0.1348, 0.503, 0.3938], ["O", "4e", 0.1343, 0.6671, 0.8867], ["O", "4e", 0.3596, 0.6651, 0.6847], ["O", "4e", 0.3799, 0.5212, 0.2061], ["O", "4e", 0.3831, 0.2083, 0.3808]], "relaxed_in": "r²SCAN+U (U = 1 eV on V)", "starting_structure": "a measured one from the Crystallography Open Database"}, "ground_state": {"method": "r²SCAN+U", "program": "dft", "energy_above_hull_meV_per_atom": 0, "magnetic_order": "antiferromagnetic"}, "notes_on_the_results": {"notes": ["Electrons, whose edge lies at Γ: 16.4 mₑ along b, 25.8 at 2° from [10−1] and 57 at 22° from the normal to the ab plane, with a harmonic mean of 25.5. Their density-of-states mass, with all bands and valleys, is 12.2 mₑ. At the edge's own wavevector, the next band of its spin lies 0.12 eV higher. Among the states within 0.1 eV of the edge, that vertical distance falls to zero.", "The valence band comes within 0.02 eV of its top at Γ too.", "Holes, whose edge lies at the zone-boundary point k = (0.5, 0, 0): 11.0 mₑ along c, 86 along b and 1200 normal to the bc plane, with a harmonic mean of 29.1. Their band comes within 0.02 eV of that edge at Γ, where the gap counts as direct. Their density-of-states mass, with all bands and valleys, is 18.0 mₑ. At the edge's own wavevector, the next band of its spin lies 0.04 eV lower. Among the states within 0.1 eV of the edge, that vertical distance falls to zero.", "The gap of these bands, 1.74 eV, is well under HSE06's, 3.32, but HSE06 can overstate the gaps of such compounds, so either may be the nearer."], "on_the_method": {"known_error": "We have no test on magnets or on bands as narrow as its electrons' and holes', whose masses depend strongly on the functional and the U, and whose real carriers often hop as small polarons."}}, "run_times": {"this_property": ["r²SCAN+U single point with band energies, 4 runs (40 atoms, 90 k-points, spin-polarised): from 84 s (bands at 48 k-points) to 6.3 min (bands at 320 k-points) on 16 vCPUs (AMD EPYC), summing to 16 min.", "BoltzTraP2, band interpolation and Boltzmann transport (40 atoms, 12 bands, 105 irreducible k-points): 5 s on 4 vCPUs (AMD EPYC).", "Together these used 4.1 vCPU-hours."]}}